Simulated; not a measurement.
{"formula": "LaIrGeSi", "space_group": "Cmcm", "property": "Mössbauer parameters", "of": {"nucleus": "193Ir"}, "method": {"name": "r²SCAN", "program": "dft", "known_error": "These runs use's own PAW data, which differ from the ground state's."}, "notes": ["Spin–orbit coupling is left out, which can move the gradients at and beside Ir. In our tests it moved some heavy elements' by next to nothing, and Bi's in Bi₂Se₃ by over half."], "structure": {"cell": {"a": 4.335, "b": 17.271, "c": 4.291}, "sites": [["La", "4c", 0, 0.1094, 0.25], ["Ir", "4c", 0, 0.317, 0.25], ["Ge", "4c", 0, 0.4582, 0.25], ["Si", "4c", 0, 0.7499, 0.25]], "relaxed_in": "r²SCAN", "starting_structure": "a guess, made by putting other elements into another crystal's structure, and relaxing or resizing it with learned potentials"}, "values": {"sites": {"Ir": {"isomer_shift_mm_per_s": 0.84, "quadrupole_splitting_mm_per_s": -0.25, "Vzz_1e21_V_per_m2": -1.58, "asymmetry": 0.4, "Vzz_axis": "along c"}}}, "ground_state": {"method": "r²SCAN", "program": "dft", "energy_above_hull_meV_per_atom": 0, "magnetic_order": "none"}, "notes_on_the_results": {"notes": ["The parameters are for atoms at rest. Velocities are for the γ ray of 73 keV. The splitting has the sign of eQVzz, for the ground level's tabulated quadrupole moment Q of +751 mb (Stone, IAEA, INDC(NDS)-0833, 2021).", "At Ir, a coarser mesh of k-points changes the quadrupole splitting by 0.06 mm/s.", "By Löwdin's projections in the DFT code, Ir's d orbitals hold 8.11 electrons, and dxy + dx²−y² − (dxz + dyz)/2 − dz² is +0.02, with z along the axis of Vzz. These counts move charge from anions to cations, so they compare only between sites with like neighbours, and to about 0.03 electron. A positive imbalance makes Vzz more positive, but uneven p orbitals, which aren't counted, often outweigh it.", "The isomer shift is against Ir metal, from the density at the nucleus by a straight line that is fitted to the measured shifts of 7 sites. So few sites make the known error itself unsure, and five of them are complex ions, which we calculated in salts of our own choice."]}, "run_times": {"this_property": ["r²SCAN single point with electric field gradients (8 atoms, 2,560 k-points): 1.9 min on 4 vCPUs (Intel Xeon).", "r²SCAN single point with electric field gradients on a coarser k-mesh as a check (8 atoms, 1,152 k-points): 97 s on 4 vCPUs (Intel Xeon).", "r²SCAN single point (8 atoms, 512 k-points): 34 s on 4 vCPUs (AMD EPYC).", "Together these used 16 vCPU-minutes."]}}